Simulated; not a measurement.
{"material": "amorphous Al₃₇Si₃₄La₂₉ oxide", "nominal_atomic_percent": {"Al": 13.86, "La": 10.86, "O": 62.55, "Si": 12.73}, "how_its_cells_were_made": "The learned potential PET-MAD-S 1.6 cooled 6 melts of about 102 atoms (starting temperature 3900 to 4200 K) at 85 to 93 K/ps, with its pressure corrected to DFT's, to 45% of their starting temperature, and then to 300 K in a few ps. VASP, in r²SCAN+rVV10 without spin, then relaxed each glass's atoms and volume at 0 K. Springs kept the hot anions from pairing. So fast a quench leaves more disorder than a real glass has, and the composition may really crystallise or unmix.", "cell": "Number 2 of 6. One cell's values scatter about the glass's.", "atoms_in_the_cell": {"Al": 15, "La": 11, "O": 65, "Si": 13}, "structure": {"method": "A learned potential's quench, last relaxed in r²SCAN+rVV10 by our DFT code.", "cubic_cell_side_angstrom": 11.252, "positions_angstrom": {"Al": [[4.41, 1.35, 10.81], [10.7, 3.93, 4.18], [9.19, 10.16, 7.79], [10.38, 2.79, 8.08], [7.84, 6.16, 10.95], [10.71, 9.09, 3.45], [2.11, 5.29, 3.55], [1.34, 2.89, 1.97], [10.12, 1.82, 0.1], [8.15, 8.52, 1.41], [7.63, 7.89, 3.82], [11.07, 5.56, 10.88], [0.8, 0.97, 4.18], [7.66, 7.46, 6.75], [8.55, 5.09, 8.79]], "La": [[4.91, 7.91, 2.28], [8.88, 1.26, 3.06], [1.34, 0.65, 9.16], [4.26, 1.75, 4.31], [2.56, 7.24, 9.72], [6.81, 10.0, 10.24], [1.85, 10.76, 1.46], [5.06, 4.0, 8.9], [7.66, 4.49, 5.68], [6.65, 10.53, 5.51], [4.0, 6.23, 6.17]], "O": [[9.5, 5.84, 10.1], [6.21, 8.88, 4.15], [2.1, 1.57, 3.02], [10.63, 2.04, 9.69], [10.43, 1.5, 6.89], [10.8, 9.95, 7.26], [6.82, 9.81, 1.43], [10.58, 5.23, 5.35], [0.86, 4.15, 3.18], [1.74, 6.14, 5.05], [3.17, 0.01, 7.58], [5.6, 4.69, 6.8], [2.89, 0.55, 10.91], [3.49, 4.25, 3.98], [0.61, 3.62, 7.68], [2.56, 3.82, 1.18], [5.67, 0.5, 0.45], [8.86, 2.71, 0.98], [8.24, 2.26, 5.38], [2.65, 2.83, 9.14], [8.95, 8.9, 3.11], [8.4, 6.12, 7.47], [0.75, 8.65, 2.29], [7.49, 7.87, 11.05], [1.08, 5.08, 9.77], [0.04, 10.81, 3.44], [10.67, 4.52, 0.96], [9.22, 3.99, 3.19], [8.87, 3.6, 7.99], [3.96, 5.41, 10.65], [7.84, 6.83, 5.13], [9.25, 0.29, 0.41], [9.68, 8.98, 0.66], [5.24, 1.34, 6.51], [2.45, 6.57, 2.43], [4.3, 10.38, 2.22], [10.91, 7.81, 4.61], [10.81, 2.17, 4.24], [5.07, 8.55, 9.67], [9.17, 10.05, 9.55], [1.9, 0.79, 5.52], [4.87, 4.96, 1.79], [5.95, 7.66, 7.17], [8.21, 0.36, 7.41], [5.08, 1.17, 9.16], [5.12, 6.22, 4.02], [3.56, 8.05, 7.62], [0.27, 1.79, 1.16], [8.1, 9.08, 7.01], [4.73, 3.01, 11.23], [7.13, 7.32, 2.27], [5.95, 3.57, 3.9], [0.29, 10.6, 10.85], [1.8, 9.43, 6.13], [6.32, 0.62, 3.15], [2.94, 5.15, 8.0], [0.43, 7.3, 7.01], [4.05, 10.63, 5.14], [7.03, 5.17, 9.72], [8.98, 11.2, 5.01], [0.75, 6.9, 0.28], [1.39, 9.05, 8.8], [5.47, 10.2, 7.77], [2.8, 8.41, 0.7], [8.1, 5.27, 1.14]], "Si": [[0.76, 8.9, 7.33], [9.03, 1.11, 6.19], [5.76, 10.99, 1.9], [2.72, 10.74, 6.02], [4.99, 8.59, 8.07], [0.21, 6.62, 5.51], [4.74, 0.47, 7.76], [3.96, 4.31, 0.58], [1.61, 7.58, 1.46], [9.98, 10.23, 10.99], [9.19, 4.21, 1.55], [1.79, 4.13, 8.64], [4.98, 4.74, 3.4]]}}, "density": {"method": "The volume that VASP's r²SCAN+rVV10 gave after the learned potential's quench.", "known_error": "It was 4% from the measured density (root mean square) in 45 oxide glasses and dense films.", "g_per_cm3": 3.89}, "thermal_conductivity": {"method": "Calculated by the harmonic theory of Allen and Feldman, in r²SCAN+rVV10 without spin, by our plane-wave PAW DFT code. That relaxed the cell's atoms again at its volume, to 0.003 eV/Å, and found its force constants by perturbation theory, at 500 eV and Γ. They were interpolated to 4×4×4 wavevectors, with the long-ranged forces of the Born charges. A mode's diffusivity sums its couplings to the others by the heat flux, and we gave that sum's delta function a Gaussian's standard deviation of 1.3 meV, which is four spacings of the lower half of the modes. The modes have Bose–Einstein statistics, and the structure is frozen at every temperature. Anharmonicity, the long free paths of sound waves, any electrons' heat and a film's interfaces are left out.", "known_error": "It usually reads low, and it failed its check on films. For about 55 bulk oxide glasses at room temperature, it gave a median 0.8 of the measured value, and 0.65 to 1.1 for eight in ten. About a quarter of those were measured as diffusivities, which we multiplied by our own heat capacities. For 19 oxide and nitride films the median was 0.8 too, but that range was 0.5 to 1.6, and it predicted the changes between one laboratory's films no better than assuming none. In–Zn and In–Ga–Zn oxides read 0.45 to 0.75, and no oxide of Hf or Zr could be checked. Other temperatures are nearly unchecked, and the cold values can be much lower still, as Si₃N₄'s was at 100 K.", "at_300_k_w_per_m_k": 0.746, "along_x_y_and_z_at_300_k_w_per_m_k": [0.628, 0.8, 0.81], "by_temperature_w_per_m_k": {"100 K": 0.379, "150 K": 0.521, "200 K": 0.621, "250 K": 0.693, "300 K": 0.746, "400 K": 0.814, "500 K": 0.855, "600 K": 0.88}}, "dielectric_response": {"method": "Perturbation theory in r²SCAN+rVV10 by our DFT code, on a shifted 2×2×2 mesh, with the ions' part from the harmonic modes at Γ. One soft mode can dominate that part in a cell.", "known_error": "These weren't themselves checked against measurements. In 356 oxide cells both constants were a median 2% above those of a method in VASP, whose static constant erred by about 25% against measured oxides. That one was 1.6 to 1.8 times too high for five of nine films with much La or Zr, and only 0.4 to 0.6 of the four highest measured constants, those of Nb₂O₅, SrTa₂O₆, LaLuO₃ and a bismuth borate.", "electronic_dielectric_constant": 2.96, "static_dielectric_constant": 10.9, "mean_born_charges_e": {"Al": 2.7, "La": 3.92, "O": -1.9, "Si": 3.09}}, "run_times": ["r²SCAN+rVV10 relaxation, perturbation theory with a field and Allen–Feldman sums in our DFT code (104 atoms): 588 s on 16 vCPUs (AMD EPYC)."]}